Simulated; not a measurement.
{"formula": "Ba3SiO", "space_group": "Pnma", "property": "lattice thermal conductivity", "of": {"temperature_K": 300}, "method": {"name": "the phonons' Boltzmann equation with three-phonon, four-phonon and isotope scattering, and wave-like tunnelling between branches, on forces from r²SCAN+rVV10", "program": "The DFT code, phono3py 4.13 and FourPhonon 1.3, with our own scripts for the force constants", "known_error": "In our test of r²SCAN near 300 K on 7 crystals with such strongly damped phonons, it was typically a factor of 1.4 from the measured value, and mostly too low."}, "notes": ["The crystal is taken as perfectly ordered, and any mixing of its elements on one kind of site, as in a solid solution, would usually lower the conductivity, and greatly if their masses differ widely.", "The conductivity is a mean over directions, for the perfect lattice as it is at 0 K, whether or not that survives to this temperature.", "The force constants were fitted to the forces in 70 randomly displaced supercells, with Born charges found by perturbation theory with r²SCAN.", "The strongest bonds set the cubic forces' share, which says little of a loosely held atom.", "The carriers' medians are weighted by the heat that each mode carries, and that of the free path needn't be the product of the other two. These medians follow whichever modes still carry the heat, so more scattering can raise them.", "Branches are counted from the lowest at each wavevector.", "The phonons' mesh has 405 wavevectors, and a listed mode's share of the heat is that of all its equivalent wavevectors together. The modes nearest Γ also stand for the longer waves that the mesh misses, so their shares, and those of the lowest frequencies, depend on the mesh.", "Tunnelling between branches is in the conductivity, and is left out of the shares of the heat and of the medians.", "The grains' walls are taken to scatter every phonon. The values by axis within one grain have the bulk crystal's tunnelling.", "An element's sites are numbered in the order in which the structure lists them.", "Wavevectors q are in the reciprocal axes of the conventional cell."], "caution": "Some of these results are doubtful; see the notes after them.", "values": {"conductivity_W_per_m_K": 1.5, "conductivity_by_axis_W_per_m_K": {"a": 1.4, "b": 1.5, "c": 1.6}, "isotopically_pure_conductivity_W_per_m_K": 1.5, "conductivity_in_100_nm_grains_W_per_m_K": 1.2, "conductivity_by_axis_within_one_100_nm_grain_W_per_m_K": {"a": 1.2, "b": 1.2, "c": 1.2}, "frequency_below_which_heat_is_carried_in_100_nm_grains_cm-1": {"50%": 52, "90%": 203}, "percent_of_heat_by_the_lowest_three_branches_in_100_nm_grains": 35, "lattice_thermal_diffusivity_mm2_per_s": 1.2, "isochoric_heat_capacity_MJ_per_m3_K": 1.31, "heat_carriers": {"median_free_path_nm": 9.4, "median_speed_km_per_s": 1.7, "median_lifetime_ps": 6.3, "percent_of_heat_capacity_that_carries_half_the_heat": 2.0}, "frequency_below_which_heat_is_carried_cm-1": {"50%": 39, "90%": 142}, "percent_of_heat_by_frequency_cm-1": {"0 to 25": 32, "25 to 50": 28, "50 to 75": 15, "75 to 100": 9, "100 to 125": 3, "125 to 150": 3, "150 to 175": 1, "175 to 200": 1, "200 to 225": 2, "225 to 250": 3, "over 250": 3}, "percent_of_heat_by_branch": {"1": 17, "2": 18, "3": 13, "4": 1, "5": 1, "6": 2, "7 to 60": 48}, "modes_that_carry_the_most_heat": [{"branch": 3, "at": "q = (0, 0, 1/9)", "equivalent_wavevectors": 2, "frequency_cm-1": 19, "speed_km_per_s": 3.7, "lifetime_ps": 50, "percent_of_heat": 3.0}, {"branch": 1, "at": "q = (1/9, 1/5, 1/9)", "equivalent_wavevectors": 8, "frequency_cm-1": 19, "speed_km_per_s": 1.9, "lifetime_ps": 42, "percent_of_heat": 2.4}, {"branch": 2, "at": "q = (1/9, 0, 0)", "equivalent_wavevectors": 2, "frequency_cm-1": 11, "speed_km_per_s": 2.2, "lifetime_ps": 110, "percent_of_heat": 2.3}, {"branch": 1, "at": "q = (0, 0, 1/9)", "equivalent_wavevectors": 2, "frequency_cm-1": 10, "speed_km_per_s": 2.1, "lifetime_ps": 120, "percent_of_heat": 2.2}, {"branch": 3, "at": "q = (0, 1/5, 1/9)", "equivalent_wavevectors": 4, "frequency_cm-1": 30, "speed_km_per_s": 3.6, "lifetime_ps": 18, "percent_of_heat": 2.1}, {"branch": 3, "at": "q = (1/9, 1/5, 0)", "equivalent_wavevectors": 4, "frequency_cm-1": 29, "speed_km_per_s": 3.4, "lifetime_ps": 20, "percent_of_heat": 2.0}, {"branch": 1, "at": "q = (1/9, 0, 1/9)", "equivalent_wavevectors": 4, "frequency_cm-1": 13, "speed_km_per_s": 1.8, "lifetime_ps": 80, "percent_of_heat": 2.0}, {"branch": 2, "at": "q = (0, 1/5, 0)", "equivalent_wavevectors": 2, "frequency_cm-1": 14, "speed_km_per_s": 2.1, "lifetime_ps": 74, "percent_of_heat": 2.0}], "heat_capacity_weighted_anharmonic_linewidth_percent_of_frequency": 4.8, "cubic_forces_at_classical_thermal_displacements_percent_of_harmonic": 20, "four_phonon_percent_of_heat_carrying_phonons_scattering": 12, "tunnelling_percent_of_conductivity": 17}, "measured": ["Measured: thermal conductivity 1 W/(m K) (polycrystal, 87% dense, 300 K, less the electrons' part, laser flash)."], "structure": {"cell": {"a": 7.574, "b": 10.689, "c": 7.505}, "sites": [["Ba", "4c", 0.0147, 0.25, 0.0726], ["Ba", "8d", 0.2161, 0.0378, 0.7153], ["Si", "4c", 0.4698, 0.25, 0.9904], ["O", "4a", 0, 0, 0]], "relaxed_in": "r²SCAN+rVV10", "starting_structure": "a calculated one from the Materials Project"}, "ground_state": {"method": "r²SCAN+rVV10", "program": "dft", "energy_above_hull_meV_per_atom": 0, "magnetic_order": "none"}, "notes_on_the_results": {"notes": ["The conductivity would be 13% higher without four-phonon scattering, and unchanged in the relaxation-time approximation.", "Our own correction for the longest sound waves, which phono3py's mesh samples poorly, gives 10% of the conductivity.", "Tunnelling isn't calculated again for the mean values without four-phonon scattering, with one isotope of each element and in grains, but is held at 0.25 W/(m K).", "By the fitted force constants, the lowest optical mode at Γ is 33 cm⁻¹, with 98% of its kinetic energy on Ba (91% on Ba2); and the lowest mode of the waves that double the cell, at q = (0, 1/2, 0), is 28 cm⁻¹, moving the atoms mostly along c, with 93% of its kinetic energy on Ba (77% on Ba2 and 16% on Ba1). Under 40 cm⁻¹ the fit can be off by tens of cm⁻¹, and can hide a weak instability.", "At 300 K its phonons are strongly damped. Heat then also shifts their frequencies, which is left out, and can change the value by a third or more.", "A separate calculation of its harmonic spectrum, by frozen waves, found no imaginary mode at its own wavevectors.", "The remaining notes are on the crystal's structure and ground state.", "In r²SCAN+rVV10, a gap as narrow as this crystal's is often half the real one, or less."]}, "run_times": {"this_property": ["Drawing of randomly displaced supercells: 2 s on 4 vCPUs (AMD EPYC).", "r²SCAN+rVV10 single point, 74 runs: from 29 s (60 atoms, 12 k-points) to 2.8 min (100 atoms, 16 k-points) on 16 vCPUs (AMD EPYC), summing to 90 min.", "r²SCAN DFPT permittivity and Born charges with their ground state (20 atoms, 72 k-points, 486-point k-mesh for the density and further k-points of its own for the field's response): 3.0 min on 16 vCPUs (AMD EPYC).", "phono3py and FourPhonon, phonon Boltzmann transport with three-phonon scattering and randomly sampled four-phonon processes, after a fit of force constants to given forces (20 atoms, 405 three-phonon q-points): 5.5 min on 16 vCPUs (Intel Xeon).", "Together these used 26 vCPU-hours."]}}